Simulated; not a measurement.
{"formula": "Li2Te2O5", "space_group": "P2_1/c", "property": "Bader charges", "method": {"name": "r²SCAN+rVV10, with Bader's analysis of the density", "program": "our DFT code", "known_error": "In our tests on over 100 crystals, our DFT code's and VASP's mean charges of an element differed by 0.01 e in the median, and by about 0.3 e at most, in perchlorates, where our DFT code's match a calculation with all the electrons."}, "notes": ["Sites are numbered by element in the order of the structure's list, and are given only where an element's atoms differ by 0.05 e or more.", "A Bader charge is not an oxidation state: in a salt it's usually smaller, and in an alloy it also counts how the atoms share the space.", "Our own script averages the atoms' charges, and gives any maximum of the density on a bond between two like atoms of a non-metal or metalloid to those atoms.", "The values leave out spin–orbit coupling.", "The remaining notes are on the crystal's structure and ground state.", "The gap in r²SCAN+rVV10 is typically 20 to 30% too narrow, by our tests."], "values": {"mean_charges_e": {"Li": 0.9, "Te": 2.36, "O": -1.31}, "charges_of_unlike_sites_e": {"O1": -1.36, "O2": -1.35, "O3": -1.26, "O4": -1.27, "O5": -1.29}, "mean_basin_volumes_Å3": {"Li": 3.1, "Te": 18.8, "O": 15.5}}, "structure": {"cell": {"a": 10.273, "b": 4.66, "c": 12.115, "beta": 123.03}, "sites": [["Li", "4e", 0.075, 0.2129, 0.4883], ["Li", "4e", 0.0767, 0.6952, 0.8266], ["Te", "4e", 0.3065, 0.1873, 0.8773], ["Te", "4e", 0.3065, 0.6901, 0.6526], ["O", "4e", 0.1105, 0.2261, 0.3427], ["O", "4e", 0.1125, 0.7156, 0.0069], ["O", "4e", 0.2402, 0.6745, 0.2912], ["O", "4e", 0.244, 0.1769, 0.1726], ["O", "4e", 0.3832, 0.5085, 0.5475]], "relaxed_in": "r²SCAN+rVV10", "starting_structure": "a measured one from the Crystallography Open Database"}, "ground_state": {"method": "r²SCAN+rVV10", "program": "our DFT code", "energy_above_hull_meV_per_atom": 0, "magnetic_order": "none"}, "run_times": {"this_property": ["Our DFT code, r²SCAN+rVV10 single point with Bader charges (36 atoms, 72 k-points): 31 s on 16 vCPUs (AMD EPYC)."]}}